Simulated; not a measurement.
{"formula": "Gd2S3", "space_group": "Pnma", "property": "refractive index and optical absorption", "method": {"name": "r²SCAN by independent particles, moved to HSE06's gap, without excitons, local fields, phonons or spin–orbit coupling", "program": "dft", "known_error": "We have no test on magnets, and in our tests on 54 other crystals with direct gaps over 1.2 eV, it missed the refractive index measured below the gap by 3% on average."}, "notes": ["In a magnet one shift for all transitions is crude, and those within an ion's own shell, which colour many such crystals, are missing. r²SCAN misplaces the f levels of Gd, so the transitions from or to them are unreliable.", "The onsets share the error of HSE06's gap. In our tests on 150 semiconductors to which it gave 1 to 4 eV, HSE06 missed the measured gap by 0.3 eV on average, and was up to about 1 eV too narrow in ionic ones.", "The remaining notes are on the crystal's structure and ground state.", "r²SCAN can choose the wrong magnetic order, or give one to a crystal that really has none."], "caution": "Some of these results are doubtful; see the notes after them.", "values": {"refractive_index_at_long_wavelengths": 2.69, "electronic_permittivity": 7.21, "refractive_index_at_589_nm": 2.94, "refractive_index_at_589_nm_by_polarisation": {"along a": 2.92, "along b": 2.93, "along c": 2.96}, "birefringence_at_long_wavelengths": 0.038, "birefringence_at_589_nm": 0.036, "abbe_number": null, "onset_of_direct_absorption_at_1_per_μm_eV": 2.01, "onset_above_band_gap_eV": 0.48, "onset_of_direct_absorption_at_10_per_μm_eV": 3.01, "direct_absorption_at_589_nm_per_μm": 1.5, "efficiency_of_an_ideal_solar_cell_0.5_μm_thick_by_direct_absorption_percent": 17.8}, "structure": {"cell": {"a": 7.373, "b": 3.939, "c": 15.319}, "sites": [["Gd", "4c", 0.1412, 0.25, 0.2048], ["Gd", "4c", 0.2657, 0.25, 0.9572], ["S", "4c", 0.0107, 0.25, 0.3922], ["S", "4c", 0.1504, 0.25, 0.7813], ["S", "4c", 0.3754, 0.25, 0.5677]], "relaxed_in": "r²SCAN", "starting_structure": "a measured one from the Crystallography Open Database"}, "ground_state": {"method": "r²SCAN", "program": "dft", "energy_above_hull_meV_per_atom": 0, "magnetic_order": "antiferromagnetic"}, "notes_on_the_results": {"notes": ["Every transition is moved up by 0.45 eV, which makes the least direct gap 1.56 eV, as in HSE06. The band gap in HSE06 is 1.53 eV, and without phonons nothing is absorbed between the two.", "The transition across r²SCAN's least direct gap, at Γ, is weak: its Kane energy 2|p|²/m is 0.17 eV, as a mean over polarisations (0.23 along a, 0.00 along b and 0.27 along c). That is summed over the 2 transitions within about 0.03 eV of the lowest. The first transition at that point whose mean Kane energy is 1 eV or more lies 1.77 eV higher.", "Direct absorption that is under 1 per μm, but can still matter in a thick piece, begins at the least direct gap of 1.56 eV.", "Some polarisation reaches 1 per μm at 1.96 eV, and at 2.40 eV all of them do, a spread of 0.44 eV. By axis, it is first reached at 2.06 eV along a, 2.40 eV along b and 1.96 eV along c.", "Up to 9 eV, the mean ε₂, smoothed, has a peak of 9.9 at 6.8 eV.", "Light of 589 nm lies above the direct gap, so the index there is the real part of a complex one, which we haven't tested and which can change fast with the wavelength. The mean index rises by 0.1888 from 656 to 486 nm, for an Abbe number of 10.3, which doesn't count, since the crystal absorbs at or near those wavelengths.", "Sunlight (AM1.5G) offers 28.0 mA/cm² above the band gap of 1.53 eV, of which a film 500 nm thick on a mirror, with no reflection at its front, absorbs 15.9. With only the radiative loss of a perfect absorber with that gap, a film's efficiency would be 17.8%.", "The remaining notes are on the crystal's structure and ground state.", "At its size, the gap in r²SCAN is typically 20 to 40% too narrow, by our tests, and can be under half the real one."]}, "run_times": {"this_property": ["HSE06 single point with band energies (20 atoms, 24 k-points, bands at 2 k-points, spin-polarised): 2.6 min on 16 vCPUs (AMD EPYC).", "PBEsol+U single point (20 atoms, 8 k-points, spin-polarised): 19 s on 4 vCPUs (AMD EPYC).", "HSE06 single point (20 atoms, 24 k-points, spin-polarised): 6.8 min on 16 vCPUs (AMD EPYC).", "r²SCAN single point with independent-particle optics, 2 runs (20 atoms, 100 k-points, spin-polarised): 2.0 min (1 k-point for the optics, 125 empty bands) and 26 min (180 empty bands) on 16 vCPUs (AMD EPYC).", "Together these used 10 vCPU-hours."]}}